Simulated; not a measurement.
{"formula": "SnGe3O8", "space_group": "Immm", "property": "point defect", "of": {"defect": "Cl on O's site", "site": ["O", "4j", 0.5, 0, 0.3107]}, "method": {"name": "r²SCAN supercell at one k-point, searched from several starting structures in PBEsol, relaxed in VASP, given its energies by single points in our DFT code, corrected for its size, and set against HSE06's band edges, with VASP's changes of energy in a larger supercell of 252 atoms", "program": "VASP 6.6.1 for the supercells' structures, with our DFT code for their energies, our DFT code for the band edges and the permittivity, and pydefect 0.10.1 for the correction", "known_error": "Twenty donors' levels were 0.15 eV from measured ones on average, but the seven deeper than 0.1 eV were 0.4 off and the worst 1.4; formation energies were 0.5 eV off for Schottky and Frenkel pairs, nearly all in halides, and a like calculation of neutral oxygen vacancies was 0.8 eV off; those tests had no larger supercell. All those tests but the oxygen vacancies' had VASP's energies for the supercells, and not our DFT code's. The cells weren't relaxed again in our DFT code, which would usually change the energies only slightly."}, "notes": ["Only the nearest neighbours are listed, so longer bonds may be left out. An element's sites are numbered in the order in which the structure lists them. HSE06 often makes so wide a gap too narrow, by a few tenths of an eV or, in the widest, by over 2 eV, so levels may lie further from one edge or both than is given, and one just inside the true gap may be missed. The edges' error also passes into the formation energies of charged states, and of those with a shallow or localised carrier.", "The remaining notes are on the crystal's structure and ground state.", "The gap of an oxide of Zn, Cd, In or tetravalent Sn in r²SCAN is often half the real one."], "caution": "Some of these results are doubtful; see the notes after them.", "structure": {"cell": {"a": 5.914, "b": 6.322, "c": 6.424}, "sites": [["Sn", "2a", 0, 0, 0], ["Ge", "2b", 0, 0.5, 0.5], ["Ge", "4f", 0.2527, 0.5, 0], ["O", "4i", 0, 0, 0.3144], ["O", "4j", 0.5, 0, 0.3107], ["O", "8n", 0.2667, 0.1998, 0]], "relaxed_in": "r²SCAN", "starting_structure": "an ordered model of a disordered alloy, made by putting other elements into a structure from the Materials Project or the Crystallography Open Database and relaxing it with the learned potential PET-OMat"}, "values": {"host_band_gap_eV": 3.28, "stable_charges": [1, 0], "further_charges_may_be_stable": true, "transition_levels": [{"charges": "+1/0", "above_valence_band_eV": 3.26, "below_conduction_band_eV": 0.02, "kind": "shallow donor"}], "formation_energy_with_fermi_level_at_valence_band_top_eV": {"+1": -0.21, "0": 3.05}, "formation_energy_with_fermi_level_in_mid_gap_eV": 1.43, "growth_for_these_energies": {"favours_the_defect": "most", "chemical_potentials_from_elements_at_0_K_eV": {"Cl": -1.2, "O": -2.29}, "in_equilibrium_with": ["the phases into which the crystal would decompose, in its place", "solid GeO₂ from the Materials Project", "solid SnCl₂ from the Materials Project"]}}, "ground_state": {"method": "r²SCAN", "program": "our DFT code", "energy_above_hull_meV_per_atom": 42, "magnetic_order": "none"}, "notes_on_the_results": {"notes": ["Charges from +1 to −1 were calculated, in a supercell of 96 atoms whose images lie 10.8 Å apart. There, at one mean-value k-point, away from Γ, VASP relaxed 25 defect structures with PBEsol, and then, with r²SCAN, the best at each charge that the defect held. A relaxation stops, often at its first step in the second functional, once it is predicted to gain under 4 meV more in the first or 8 meV in the second, and that gain is counted. One that runs out of steps may have up to 50 meV left. The size correction (after Kumagai and Oba) uses a static permittivity of 10.8 to 19.6 by axis. Each of three sites of O had its own search through the charges. The numbers here are for the site O2, on which the defect costs least in r²SCAN, to within 0.05 eV, at a charge of +1.", "Aligned by the mean electrostatic potential, HSE06's valence-band top lies 0.92 eV below r²SCAN's, and its conduction-band bottom 0.29 eV above r²SCAN's, whose gap is 2.07 eV with the supercell's settings. These values leave out spin–orbit coupling, which hardly changes the ground state's gap. Unless it is said below, a deep level stays put while those edges move, so its depth changes by that edge's shift.", "The formation energies and levels are from single points in our DFT code with r²SCAN, at the same k-point, on the structures that VASP relaxed: the perfect cell's and the defect's at a charge of +1. The elements' energies are our DFT code's too, as the chemical potentials are. The structures, the spins, the orbitals that decide which states count, the band masses and the changes in the larger supercell are VASP's. So are r²SCAN's own gap and band edges above. Any other structure's energy is VASP's, plus the two codes' difference at the nearest of those charges.", "With r²SCAN, VASP also relaxed the states that are stable or nearly so in a larger supercell, of 252 atoms whose images lie 14.1 Å apart, and corrected them likewise. That changed their energies by −0.03 eV at +1. The results include those changes, while the structures and any other state's energy are the first cell's. Counting from the valence-band top, the first cell alone gave (+1/0) shallow, about 0.017 eV from the conduction-band bottom by a hydrogen-like model.", "The level (+1/0) is shallow: no deeper state of its electron was found by a search that began in PBEsol, and a hydrogen-like model with a calculated band mass of 0.25 free-electron masses binds it by roughly 0.017 eV.", "At a charge of +1, it has 3 Ge at 2.24 to 2.28 Å and 1 O at 2.59 Å, where O had 3 Ge at 1.93 to 2.00 Å and 1 O at 2.43 Å.", "These energies put the crystal 42 meV per atom above its competing phases of other formulas, so it is taken as level with them, which narrows the chemical potentials' range or fixes them.", "At a charge of −1 the extra electrons spread widely from each of the search's usual starting structures that settled in PBEsol, whose conduction band lies too low. So four distorted starting structures were relaxed again at a k-point where that band lies 0.73 eV higher. None gave a settled structure with those electrons localised in the gap. A DX centre isn't ruled out.", "The levels on the other sites are only for information, and are from r²SCAN's energies in the first supercell, counted from HSE06's valence-band top. On O1 it costs 1.15 eV more in mid-gap, and has (+1/0) shallow, about 0.017 eV from the conduction-band bottom by a hydrogen-like model. On O3 it costs 1.31 eV more in mid-gap, and has (+1/0) shallow, about 0.017 eV from the conduction-band bottom by a hydrogen-like model.", "Cl₂ and O₂ are taken as no richer than at 1000 K and 1 bar, and all else is at 0 K. With the Fermi level less than 0.21 eV above the valence-band top its energy is below zero, so it would form until it had pushed the Fermi level back."]}, "run_times": {"this_property": ["Our DFT code, r²SCAN single point, 3 runs: from 5 s (12 atoms, 72 k-points) to 31 s (96 atoms, 1 k-point, charged cell) on 4 vCPUs (Intel Xeon), summing to 63 s.", "Our DFT code, HSE06 single point (12 atoms, 108 k-points): 17 s on 16 vCPUs (AMD EPYC).", "Our DFT code, r²SCAN single point with band energies (12 atoms, 192 k-points, bands at 4 k-points): 6 s on 4 vCPUs (AMD EPYC 9R45).", "Our DFT code, r²SCAN DFPT Γ-point phonons, permittivity and Born charges with their ground state (12 atoms, 5×5×5 k-mesh, further k-points of its own for the field's response): 95 s on 4 vCPUs (Intel Xeon 6975P-C).", "pydefect, finite-size charge corrections, 28 runs: 2 to 4 s each on 4 vCPUs (AMD EPYC), summing to 64 s.", "Its runs, timed or not, include those on the perfect crystal, and any on an element, but not those behind its hull of competing phases."]}}